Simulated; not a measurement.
{"formula": "BaMgF4", "space_group": "Cmc2_1", "property": "the electronic and static permittivities, Born charges and optical vibrations at Γ", "method": {"name": "the dielectric response, starting from the crystal as relaxed in r²SCAN0", "program": "our DFT code", "run_in": "r²SCAN0", "as_run": ["Our DFT code calculated the response to a field and the vibrations at Γ by perturbation theory in r²SCAN0, for the relaxed crystal. The force constants come from a coarser k-mesh than usual, and are corrected by the change that r²SCAN shows between the two."], "by_quantity": ["birefringence: r²SCAN0, of the electrons alone, at long wavelengths; in size", "refractive index: r²SCAN0, of the electrons alone, at long wavelengths"], "in_general": "Perturbation theory gives the electronic permittivity and, except in most magnets, the Born charges. Where it can't take the ground state's functional, another stands in. Harmonic vibrations give the ions' part. Against measurements, r²SCAN's electronic permittivity was typically 5% off (HSE06's 2%), at worst 31% high or 66% low, and the top frequency 3%. Across 120 crystals, r²SCAN's static permittivity was typically 4% off below 20, and 21% above. Our DFT code gives the electrons' response and force constants. A repeat uses VASP. Our own scripts take slopes where runs give only forces or Berry phases, impose symmetry and sum rules, find the modes, and apply Gonze and Lee's formulas."}, "notes": ["Our DFT code calculated the response to a field and the vibrations at Γ by perturbation theory in r²SCAN0, for the relaxed crystal. The force constants come from a coarser k-mesh than usual, and are corrected by the change that r²SCAN shows between the two."], "structure": {"cell": {"a": 4.102, "b": 14.42, "c": 5.795}, "sites": [["Ba", "4a", 0, 0.1482, 0], ["Mg", "4a", 0, 0.4145, 0.037], ["F", "4a", 0, 0.0788, 0.5462], ["F", "4a", 0, 0.3044, 0.233], ["F", "4a", 0, 0.3336, 0.7732], ["F", "4a", 0, 0.4752, 0.3469]], "relaxed_in": "r²SCAN0", "starting_structure": "a measured one from the Crystallography Open Database"}, "values": {"electronic_permittivity": 2.13, "static_permittivity": 10.2, "refractive_index": 1.46, "birefringence": 0.026, "lowest_optical_vibration_at_Γ_in_cm⁻¹": 56, "highest_vibration_at_Γ_without_the_longitudinal_shift_in_cm⁻¹": 525, "highest_vibration_at_Γ_with_the_longitudinal_shift_in_cm⁻¹": 581}, "notes_on_the_results": {"notes": ["Electronic permittivity ε∞, with the ions held: 2.16 along a, 2.09 along b and 2.14 along c, with a mean of 2.13. Well below the gap and above the vibrations, the mean gives a refractive index of 1.460, and the birefringence is 0.026.", "Born charges in e, as means over directions: Ba +2.60 (principal values +2.31, +2.68 and +2.80), Mg +2.02, F1 −1.13 (principal values −1.28, −1.18 and −0.92), F2 −1.20 (principal values −1.39, −1.20 and −1.00), F3 −1.18, F4 −1.11. For a shift and a field along c they are +2.60, +2.08, −1.15, −1.18, −1.27 and −1.09.", "Static permittivity, with the ions free and the cell held: 7.66 along a, 15.2 along b and 7.89 along c, with a mean of 10.2. Of the 8.11 that the ions add to the mean, 3.22 comes from the vibration at 56 cm⁻¹ (kinetic energy 57% Ba and 38% F) and 0.74 from that at 162 cm⁻¹ (65% F and 26% Ba). The polar vibrations' mean frequency, weighted by what each adds and taken over inverse squares, is 81 cm⁻¹.", "Optical vibrations at Γ, without the longitudinal shift, run from 56 to 525 cm⁻¹, and number 33. The lowest one's kinetic energy is 57% Ba and 38% F, and the highest one's 65% F and 34% Mg. With the field that a long polar wave brings, the highest frequency in any direction is 581 cm⁻¹, and that vibration's kinetic energy is 51% Mg and 48% F."]}, "run_times": {"this_calculation": ["Our DFT code, r²SCAN0 DFPT Γ-point phonons with their ground state (12 atoms, 36 k-points): 17 min on 16 vCPUs (AMD EPYC).", "Our DFT code, r²SCAN DFPT Γ-point phonons with their ground state, 2 runs (12 atoms): 73 s (36 k-points) and 1.9 min (48 k-points) on 16 vCPUs (AMD EPYC).", "Our DFT code, r²SCAN0 single point (12 atoms, 20 k-points): 26 s on 16 vCPUs (AMD EPYC).", "Our DFT code, r²SCAN0 DFPT permittivity and Born charges with their ground state (12 atoms, 20 k-points): 97 s on 16 vCPUs (AMD EPYC).", "Together these used 5.9 vCPU-hours."]}}